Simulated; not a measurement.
{"formula": "BaCaMgTe3", "space_group": "Cmcm", "property": "spin–orbit splittings at the band edges", "method": {"name": "r²SCAN with spin–orbit coupling", "program": "dft", "known_error": "In our tests on 11 semiconductors with no atom heavier than tellurium, r²SCAN's split-off energies were typically 5% under the measured ones (in Carrier and Wei, arXiv:cond-mat/0403409), while its gaps are usually too narrow, and its spin splittings have had only one test against measurement (Sakano et al., arXiv:1205.3005)."}, "notes": ["The bands, and so the gap, were made self-consistent with spin–orbit coupling, with no atom moved.", "The crystal has an inversion, which with time reversal keeps every level twofold, so no band's spins are split.", "Coordinates of k are in the reciprocal axes of the conventional cell.", "The remaining notes are on the crystal's structure and ground state.", "The gap in r²SCAN+rVV10 is typically 20 to 30% too narrow, by our tests.", "With spin–orbit coupling a gap in r²SCAN+rVV10 is usually too narrow, so it needn't be nearer the real one than the gap without."], "caution": "Some of these results are doubtful; see the notes after them.", "structure": {"cell": {"a": 4.603, "b": 15.197, "c": 11.706}, "sites": [["Ba", "4c", 0, 0.247, 0.25], ["Ca", "4a", 0, 0, 0], ["Mg", "4c", 0, 0.5295, 0.25], ["Te", "4c", 0, 0.9222, 0.25], ["Te", "8f", 0, 0.3612, 0.563]], "relaxed_in": "r²SCAN+rVV10", "starting_structure": "a calculated one from the Open Quantum Materials Database"}, "values": {"r²SCAN_gap_without_the_coupling_eV": 1.88, "r²SCAN_gap_with_the_coupling_eV": 1.64, "valence_top_at": "Γ", "conduction_bottom_at": "zone-boundary point k = (0, 1, 0)", "valence_spin_splitting_meV": 0, "valence_spin_splitting_coefficient_α_eV_Å": 0, "conduction_spin_splitting_meV": 0, "conduction_spin_splitting_coefficient_α_eV_Å": 0}, "ground_state": {"method": "r²SCAN+rVV10", "program": "dft", "energy_above_hull_meV_per_atom": 24, "magnetic_order": "none"}, "notes_on_the_results": {"notes": ["Without the coupling, the valence edge at Γ has three levels within 160 meV. With it, the second pair of levels there lies 105 meV lower than the first, and the third 340 meV lower. The closest fit to one threefold level has a split-off energy of 265 meV. That doesn't count as a value, since without the coupling another level lies only 146 meV beyond them, and may be among those pairs.", "Without the coupling, the conduction edge isn't a threefold level that lies clear of the other bands, so it gets no split-off energy."]}, "run_times": {"this_property": ["r²SCAN single point, 2 runs (12 atoms): 12 s (24 k-points) and 22 s (96 k-points) on 4 vCPUs (AMD EPYC).", "r²SCAN single point with band energies (12 atoms, 24 k-points, bands at 49 k-points): 13 s on 16 vCPUs (AMD EPYC).", "r²SCAN single point with band energies (12 atoms, 24 k-points, bands at 8 k-points): 16 s on 4 vCPUs (AMD EPYC).", "r²SCAN+SOC single point with band energies (12 atoms, 24 k-points, with a search for the band edges over many further k-points): 29 s on 16 vCPUs (AMD EPYC).", "Together these used 15 vCPU-minutes."]}}